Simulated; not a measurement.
{"formula": "K4HgPu3O12", "space_group": "P-1", "property": "relaxed structure and formation energy", "method": {"name": "r²SCAN+U (U = 1 eV on Pu)", "program": "dft", "known_error": "On 18 oxides and halides of Np and Pu in our tests, each left out of the fit of its elements' energies, it missed measured formation enthalpies by 0.04 eV per atom on average, but, partly against estimated enthalpies, it put some halides 0.05 to 0.27 too low."}, "notes": ["A learned potential took the relaxation's first steps, and DFT finished it. No distortion of lower symmetry was looked for, except any that an order of spins or orbitals brings, so the crystal may be unstable against one.", "The values with spin–orbit coupling rest on a further run, with no atom moved and the spins started along c. All the others leave it out.", "The hull is built from a list of measured and predicted phases of these elements, in the same method. Most of those were relaxed by a learned potential and then loosely by DFT, which in a few left the potential's cell as it was.", "The energies of the metals with a U, and of O₂, F₂ and Cl₂, each have a shift that is fitted to measured formation enthalpies.", "The density takes Pu's mass number as 244.", "A label such as K1 counts that element's sites, in the structure's order.", "The formation energy is relative to bcc K, solid Hg, Pu's fitted energy and O₂'s fitted energy.", "Our list of phases has no other structure of this formula, so none was compared.", "The moments on plutonium are the spins alone, without the orbital moment, which opposes the spin and is usually as large or larger. The real moments on plutonium, and their order, may be quite different, or they may vanish.", "Plutonium has no stable isotope, so this crystal is radioactive.", "The formation energy isn't corrected for spin–orbit coupling.", "In our tests on NpO₂ and PuO₂, the gap in r²SCAN+U was 0.9 to 1.4 eV too narrow (against the measured gaps in McCleskey et al., J. Appl. Phys. 113, 013515, 2013).", "With spin–orbit coupling a gap in r²SCAN+U is usually too narrow, so it needn't be nearer the real one than the gap without.", "r²SCAN+U can choose the wrong magnetic order, or give one to a crystal that really has none."], "caution": "Some of these results are doubtful; see the notes after them.", "values": {"formation_energy_eV_per_atom": -2.293, "energy_above_hull_meV_per_atom": 43, "band_gap_eV": 1.14, "density_g_per_cm3": 6.86, "volume_Å3_per_atom": 15.51, "magnetic_order": "antiferromagnetic", "kind_of_order_is_decided_in_this_method": true, "net_moment_μB_per_formula_unit": 0.0, "band_gap_with_spin_orbit_eV": 1.01, "dimensions_of_bonding": 3, "is_polar": false, "nearest_neighbours_Å": {"Pu–O": 1.89, "Hg–O": 2.24, "K–O": 2.91}, "neighbours": {"K1, K2, K3 and K4": "12 O at 2.91 to 3.13 Å [KO₁₂ cuboctahedron]", "Hg": "6 O (2 at 2.24 and 4 at 2.40 Å) [HgO₆ octahedron]", "Pu1": "6 O (2 at 1.89, 2 at 2.14 and 2 at 2.15 Å, the nearest two 180° apart) [PuO₆ octahedron, uneven bonds]", "Pu2 and Pu3": "6 O at 1.89 to 2.22 Å [PuO₆ octahedron, uneven bonds]", "O1, O4 and O5": "1 Pu at 1.89 to 1.99 Å, 1 Hg at 2.24 to 2.40 Å and 4 K at 2.92 to 3.13 Å", "O2, O3 and O6": "2 Pu at 2.07 to 2.22 Å (175 to 176° apart) and 4 K at 2.91 to 3.10 Å"}, "shortest_distances_of_other_pairs_Å": {"K–Hg": 3.69, "K–Pu": 3.69}, "lowest_mixture_of_other_formulas": [{"formula": "K2Pu2O7", "space_group": "P-1", "share_of_atoms": 0.55, "formation_energy_eV_per_atom": -2.598, "structure_is_by_analogy": true}, {"formula": "K2PuO4", "space_group": "I4/mmm", "share_of_atoms": 0.35, "formation_energy_eV_per_atom": -2.456, "structure_is_from": "the Materials Project"}, {"formula": "HgO", "space_group": "Pnma", "share_of_atoms": 0.1, "formation_energy_eV_per_atom": -0.477, "structure_is_from": "the Materials Project"}], "energy_above_that_mixture_meV_per_atom": 43}, "structure": {"cell": {"a": 7.375, "b": 7.386, "c": 7.389, "alpha": 109.15, "beta": 110.15, "gamma": 109.05}, "sites": [["K", "1a", 0, 0, 0], ["K", "1e", 0.5, 0.5, 0], ["K", "1f", 0.5, 0, 0.5], ["K", "1g", 0, 0.5, 0.5], ["Hg", "1b", 0, 0, 0.5], ["Pu", "1c", 0, 0.5, 0], ["Pu", "1d", 0.5, 0, 0], ["Pu", "1h", 0.5, 0.5, 0.5], ["O", "2i", 0.0034, 0.7305, 0.2131], ["O", "2i", 0.2473, 0.4982, 0.2595], ["O", "2i", 0.2563, 0.74, 0.9969], ["O", "2i", 0.2592, 0.9887, 0.7592], ["O", "2i", 0.289, 0.288, 0.5176], ["O", "2i", 0.4858, 0.2316, 0.237]], "relaxed_in": "r²SCAN+U (U = 1 eV on Pu)", "before_relaxation": {"source": "a calculated one from the Alexandria database", "space_group": "Im-3m", "cell": {"a": 8.609}, "sites": [["K", "8c", 0.25, 0.25, 0.25], ["Hg", "2a", 0, 0, 0], ["Pu", "6b", 0, 0.5, 0.5], ["O", "12d", 0.25, 0, 0.5], ["O", "12e", 0.2753, 0, 0]]}}, "notes_on_the_results": {"notes": ["The crystal's relaxation began in space group Im-3m with 20 atoms in the primitive cell, and didn't keep that symmetry.", "Through its 6 O, Hg shares corners with 6 Pu. Through its 6 O, each Pu shares corners with 2 Hg and 4 Pu (Pu–O–Pu 175 to 176°). That count leaves out K.", "Occupations of the f shells' natural orbitals, out of 1 for each spin, with U = 1 eV on Pu: Pu3, majority 0.99, 0.98, 0.60, 0.38, 0.27, 0.22, 0.21 and minority 0.39, 0.25, 0.21, 0.17, 0.14, 0.08, 0.00; Pu1, majority 0.99, 0.97, 0.60, 0.33, 0.30, 0.25, 0.20 and minority 0.39, 0.24, 0.22, 0.16, 0.14, 0.08, 0.00; Pu2, majority 0.99, 0.97, 0.54, 0.41, 0.31, 0.26, 0.24 and minority 0.26 × 2, 0.23, 0.15, 0.14, 0.09, 0.00. These 5f orbitals are found without spin–orbit coupling, which would mix them, so the real states are combinations of them.", "The electrons with a U may settle in several states, and this is the lowest that a search found in this cell. The orbitals with a U have less symmetry than the starting structure, and the atoms were free to follow. An order of f orbitals can distort a crystal far more here than it really does.", "Whether the band gap is direct is left open, since the calculated cell, of 40 atoms, is nearly 8 copies of a smaller one, whose bands it folds together.", "Its band edges weren't searched for again with spin–orbit coupling, so its gap with that may be too wide."]}, "run_times": {"relaxation_and_ground_state": ["The learned potential PET-OMat, first guess at the structure, which DFT may not use (20 atoms): 12 s on 4 vCPUs (AMD EPYC).", "r²SCAN+U single point, 5 runs (20 atoms): from 23 s to 73 s (both of those: 3×3×3 k-mesh, spin-polarised) on 4 vCPUs (Intel Xeon), summing to 4.5 min.", "r²SCAN+U single point, 12 runs (spin-polarised): from 18 s (20 atoms, 3×3×3 k-mesh) to 3.9 min (40 atoms, 32 k-points, light settings) on 16 vCPUs (Intel Xeon), summing to 17 min.", "r²SCAN+U search for the lowest filling of the orbitals, 4 runs (spin-polarised, light settings): from 3.0 min to 15 min (both of those: 20 atoms, 2×2×2 k-mesh) on 4 vCPUs (Intel Xeon), summing to 26 min.", "r²SCAN+U relaxation, 7 runs (spin-polarised): from 60 s (20 atoms, 108 k-points, 2 steps) to 20 min (40 atoms, 54 k-points, 11 steps) on 16 vCPUs (Intel Xeon), summing to 49 min.", "r²SCAN+U single point with band energies, 4 runs (40 atoms, spin-polarised): from 51 s (12 k-points, bands at 13 k-points) to 7.3 min (54 k-points, bands at 101 k-points) on 16 vCPUs (Intel Xeon), summing to 15 min.", "r²SCAN+U+SOC single point with band energies (40 atoms, 12 k-points, bands at 13 k-points): 42 min on 16 vCPUs (Intel Xeon).", "Together these used 35 vCPU-hours."]}}